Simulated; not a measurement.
{"formula": "Y2SiO5", "space_group": "C2/c", "property": "the electronic and static permittivities, Born charges and optical vibrations at Γ", "method": {"name": "the dielectric response, starting from the crystal as relaxed in HSEsol", "program": "our DFT code", "run_in": "HSEsol", "as_run": ["Our DFT code calculated the response to a field and the vibrations at Γ by perturbation theory in HSEsol, for the relaxed crystal. The force constants come from a coarser k-mesh than usual, and are corrected by the change that r²SCAN shows between the two."], "by_quantity": ["birefringence: HSEsol, of the electrons alone, at long wavelengths; in size", "refractive index: HSEsol, of the electrons alone, at long wavelengths"], "in_general": "Perturbation theory gives the electronic permittivity and, except in most magnets, the Born charges. Where it can't take the ground state's functional, another stands in. Harmonic vibrations give the ions' part. Against measurements, r²SCAN's electronic permittivity was typically 5% off (HSE06's 2%), at worst 31% high or 66% low, and the top frequency 3%. Across 120 crystals, r²SCAN's static permittivity was typically 4% off below 20, and 21% above. Our DFT code gives the electrons' response and force constants. A repeat uses VASP. Our own scripts take slopes where runs give only forces or Berry phases, impose symmetry and sum rules, find the modes, and apply Gonze and Lee's formulas."}, "notes": ["Our DFT code calculated the response to a field and the vibrations at Γ by perturbation theory in HSEsol, for the relaxed crystal. The force constants come from a coarser k-mesh than usual, and are corrected by the change that r²SCAN shows between the two."], "structure": {"cell": {"a": 14.333, "b": 6.685, "c": 10.336, "beta": 122.23}, "sites": [["Y", "8f", 0.0362, 0.2442, 0.4648], ["Y", "8f", 0.1413, 0.1228, 0.8353], ["Si", "8f", 0.1818, 0.4096, 0.3072], ["O", "8f", 0.0174, 0.0946, 0.897], ["O", "8f", 0.0899, 0.4974, 0.1402], ["O", "8f", 0.1188, 0.2136, 0.3205], ["O", "8f", 0.2028, 0.1473, 0.6748], ["O", "8f", 0.201, 0.4305, 0.9369]], "relaxed_in": "HSEsol", "starting_structure": "a measured one from the Crystallography Open Database"}, "values": {"electronic_permittivity": 3.2, "static_permittivity": 10.5, "refractive_index": 1.788, "birefringence": 0.023, "lowest_optical_vibration_at_Γ_in_cm⁻¹": 62, "highest_vibration_at_Γ_without_the_longitudinal_shift_in_cm⁻¹": 1014, "highest_vibration_at_Γ_with_the_longitudinal_shift_in_cm⁻¹": 1070}, "notes_on_the_results": {"notes": ["Electronic permittivity ε∞, with the ions held: 3.17 along b, and from 3.17 to 3.25 in the plane of a and c, with a mean of 3.20. Well below the gap and above the vibrations, the mean gives a refractive index of 1.788, and the birefringence is 0.023.", "Born charges in e, as means over directions, with their range over an element's sites: Y +3.67 to +3.71, Si +3.23, O −2.35 to −2.04.", "Static permittivity, with the ions free and the cell held: 10.5 along b, and from 9.54 to 11.4 in the plane of a and c, with a mean of 10.5. Of the 7.29 that the ions add to the mean, 1.00 comes from the vibration at 219 cm⁻¹ (kinetic energy 72% O and 25% Y) and 0.69 from that at 316 cm⁻¹ (86% O and 13% Y). The lowest vibration that adds 0.1 or more is at 62 cm⁻¹ (62% Y and 34% O), and adds 0.24. The polar vibrations' mean frequency, weighted by what each adds and taken over inverse squares, is 201 cm⁻¹.", "Optical vibrations at Γ, without the longitudinal shift, run from 62 to 1014 cm⁻¹, and number 93. The lowest one's kinetic energy is 62% Y and 34% O, and the highest one's 59% O and 40% Si. With the field that a long polar wave brings, the highest frequency in any direction is 1070 cm⁻¹."]}, "run_times": {"this_calculation": ["Our DFT code, HSEsol DFPT Γ-point phonons with their ground state (32 atoms, 12 k-points): 57 min on 32 vCPUs (Intel Xeon).", "Our DFT code, r²SCAN DFPT Γ-point phonons with their ground state, 2 runs (32 atoms): 8.8 min (12 k-points) and 9.2 min (30 k-points) on 16 vCPUs (AMD EPYC).", "Our DFT code, HSEsol single point (32 atoms, 12 k-points): 89 s on 16 vCPUs (AMD EPYC).", "Our DFT code, HSEsol DFPT permittivity and Born charges with their ground state (32 atoms, 12 k-points): 7.5 min on 32 vCPUs (Intel Xeon).", "Together these used 40 vCPU-hours."]}}